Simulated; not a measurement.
{"step": "CH3N(CH3)CHCHN(CH3)CH3* → CH3N(CH3)CHCN(CH3)CH3* + H*", "face": "Co(0001)", "about": "Part of a network of reactions for the thermal atomic layer deposition of Co on itself. The slab was cut from the crystal at rev-vdW-DF2's lattice (a = 2.478, c = 4.003 Å), and is 6.0 Å thick, with its lowest 50% of atoms held. It's a magnet in rev-vdW-DF2, with up to 1.7 μB on an atom, and the learned potentials that proposed its structures take no spin. In rev-vdW-DF2's tests of this slab with Cl, CO and an adatom, a finer k-mesh than the energies' moved an energy of adsorption by up to 0.02 eV (1.2%), a wider cell (where the site was the same) by 0.01 eV (0.7%), and more held layers by 0.02 eV (0.9%), where the percentages are of those energies' mean size. r²SCAN+rVV10 makes the clean slab a stronger magnet than rev-vdW-DF2 does (1.80 μB an atom against 1.67), and can stand apart on it: counted from CH₄ and H₂, it puts a C atom 0.67 eV higher, against at most 0.13 on the pure metals without spin.", "method": "Plane-wave PAW DFT in our DFT code. rev-vdW-DF2 made the structures and vibrations, from starts that learned potentials proposed, and r²SCAN+rVV10, optB88-vdW and RPBE are single points on those structures. optB88-vdW is close kin to rev-vdW-DF2, so their agreement shows little, and RPBE has no dispersion, so it binds large fragments too weakly. A star marks what is adsorbed. Each fragment is alone in its cell on a clean face, where a film that grows is crowded and rough. Energies are electronic, with no zero-point energy unless they say so. The slab is Co64, with its lowest 32 atoms held, in a cell of 0.85 nm² by 22.5 Å, with a dipole correction. Its k-mesh is 2×2 shifted for structures and 3×3 shifted for energies, which are extrapolated from a Gaussian smearing of 0.2 eV. Each energy had a search for lower electronic states. rev-vdW-DF2's also tested for a magnet, and the other methods have spin only where it found one. Wavenumbers are with the slab held still, so by the reduced mass the stretch of a bond to one of its atoms is too low, by up to about half where that atom is much the lighter. Reactants and products are each at their lowest found, and apart, from runs that aren't among those timed here. Free molecules and solids were relaxed in rev-vdW-DF2 too, in cells and meshes of their own, and each method has one cutoff for them and the slab. Atoms count as bonded within 1.22 times the sum of their covalent radii plus 0.1 Å, and hollows of different stacking aren't told apart.", "search": "The learned potential PET-MAD began 18 scans and 40 guesses with the bonds half made, and refined the lowest, which it also tried at 24 other places. Another learned potential climbed from 32 copies of the lowest tops. DFT tried 1 of the lowest paths, and a lower one may exist. Moves between sites and conformers are taken to be faster than the step. One calculator jumped between all these structures, which is the likely cause of any warning on its trajectory's energy.", "known_errors": ["Against 15 barriers of small molecules on Ru, Rh, Ir and NiAl, derived from measurements (three are those of functionals that match molecular beams, one of them RPBE), the mean absolute error was 0.41 eV (46% of the mean size) in rev-vdW-DF2, 0.50 (55%) in r²SCAN+rVV10, 0.35 (39%) in optB88-vdW and 0.16 (18%) in RPBE. On average rev-vdW-DF2 put the 7 from the gas 0.56 eV (77%) too low, the 5 splittings on the surface 0.29 eV (31%) too low and the 3 recombinations 0.28 eV (22%) too high. In rev-vdW-DF2, 29 differences between them of over 0.2 eV (0.87 on average) were 58% off, and 86% had the right sign. So rev-vdW-DF2 missed our pass mark (0.2 eV and 25%, with differences under 50% off and 85% right in sign). RPBE met it. Trends between faces are barely tested. No measured case had a halogen, a precursor or a large ligand, or was on Mo or a silicide.", "A random 162 steps were searched again on PET-MAD alone, about three times as hard and from another seed. In rev-vdW-DF2 its top was over 0.1 eV lower (about 14% of a typical barrier) in 24, and that much higher in 11. Only 10 of the lower ones were converged saddles that lead to the products, and those were at most 0.5 eV lower.", "As a test of the program alone, VASP made r²SCAN+rVV10 single points on the same structures for 1099 steps of smaller fragments without spin. Its barriers differed from our DFT code's by a mean 0.004 eV (0.6% of their mean size), and by at most 0.03."], "outcome": "The top is a saddle that was converged on DFT's forces, with a negative curvature along its mode. DFT relaxations from its two sides gave the structures before and after it. Those could stop at 0.05 eV/Å, so either may be a shelf and no true minimum.", "top_above_the_reactants_eV": {"rev-vdW-DF2": 0.38, "r²SCAN+rVV10": 0.5, "optB88-vdW": 0.43, "RPBE": 0.49, "range": "0.12 eV, 27% of their mean size (0.12 eV without RPBE)"}, "top_above_the_free_molecule_eV": {"rev-vdW-DF2": -1.55, "r²SCAN+rVV10": -1.71, "optB88-vdW": -1.47, "RPBE": 0.88, "range": "2.59 eV, 185% of their mean size (0.24 eV without RPBE)", "signs": "differ, but only by RPBE's"}, "reaction_energy_eV": {"rev-vdW-DF2": -0.32, "r²SCAN+rVV10": -0.33, "optB88-vdW": -0.29, "RPBE": -0.27, "range": "0.06 eV, 20% of their mean size (0.04 eV without RPBE)", "signs": "agree"}, "rates": {"about": "By transition-state theory, at kT/h over the highest in free energy of the top and the two sides, with no tunnelling, diffusion or count of equivalent paths. Where two fragments meet, a constant is per site, and is to be multiplied by both coverages. The adsorbate's atoms vibrate harmonically on a rigid slab, with imaginary modes and those under 50 cm⁻¹ raised to that, which understates the entropy of what is loosely bound.", "°C": [200, 300, 400], "forward": {"rev-vdW-DF2_zero_point_change_to_the_top_eV": -0.14, "rev-vdW-DF2_prefactor_over_the_top_at_300_°C_per_s": "8.4e+12", "log10_rate_constant_per_s": {"rev-vdW-DF2": [10.2, 10.8, 11.2], "r²SCAN+rVV10": [9.0, 9.7, 10.3], "optB88-vdW": [9.7, 10.3, 10.8], "RPBE": [9.1, 9.8, 10.4], "range": [1.2, 1.1, 0.9], "range_without_RPBE": [1.2, 1.1, 0.9]}}, "backward": {"rev-vdW-DF2_zero_point_change_to_the_top_eV": -0.02, "rev-vdW-DF2_prefactor_over_the_top_at_300_°C_per_s": "9.7e+12", "log10_rate_constant_per_s": {"rev-vdW-DF2": [5.6, 6.9, 7.9], "r²SCAN+rVV10": [4.3, 5.9, 7.0], "optB88-vdW": [5.4, 6.8, 7.7], "RPBE": [5.1, 6.5, 7.5], "range": [1.3, 1.0, 0.9], "range_without_RPBE": [1.3, 1.0, 0.9]}}, "from_the_gas": {"about": "Of an ideal gas that is trapped at every collision, and then either leaves or takes this step, on 15 sites a nm².", "collisions_per_site_and_s_at_10_Pa": [7600.0, 6900.0, 6300.0], "log10_chance_per_collision": {"rev-vdW-DF2": [0.0, 0.0, 0.0], "r²SCAN+rVV10": [0.0, 0.0, 0.0], "optB88-vdW": [0.0, 0.0, 0.0], "RPBE": [-14.8, -13.3, -12.2], "range": [14.8, 13.3, 12.2], "range_without_RPBE": [0.0, 0.0, 0.0]}}}, "in_rev-vdW-DF2": {"apart": {"CH3N(CH3)CHCHN(CH3)CH3*": "N to 1 Co (×2); C to 1 Co; C to 2 Co; H to 1 Co", "CH3N(CH3)CHCN(CH3)CH3*": "N to 1 Co (×2); C to 3 Co; C to 1 Co", "H*": "H to 3 Co"}, "along_the_path": {"before": {"eV_against_the_top_on_the_structures_mesh": -0.36, "parting_C10–H11_Å": 1.14, "bonded": "N to 1 Co (×2); C to 2 Co; H to 1 Co; C to 1 Co"}, "top": {"eV_against_the_top_on_the_structures_mesh": 0.0, "parting_C10–H11_Å": 1.6, "bonded": "N to 1 Co (×2); C to 3 Co; H to 1 Co; C to 1 Co"}, "after": {"eV_against_the_top_on_the_structures_mesh": -0.63, "parting_C10–H11_Å": 2.76, "bonded": "N to 1 Co (×2); C to 3 Co; H to 3 Co; C to 1 Co"}}, "at_the_top": {"bonds_to_the_slab_Å": {"N5–Co(s)": [2.08], "C10–Co(s)": [1.92, 2.04, 2.32], "H11–Co(s)": [1.52], "C12–Co(s)": [2.06], "N14–Co(s)": [2.11]}, "own_bonds_Å": {"C1–N5": 1.48, "N5–C6": 1.48, "N5–C10": 1.47, "C10–C12": 1.43, "C12–N14": 1.47, "N14–C15": 1.48, "N14–C19": 1.48}, "bader_charge_e": -0.46, "bader_charges_e": {"C1": 0.29, "N5": -0.95, "C6": 0.3, "C10": 0.0, "C12": 0.14, "N14": -0.94, "C15": 0.29, "C19": 0.29}, "work_function_eV": {"clean": 5.21, "with_it": 3.34}, "d_band_centre_of_the_bonded_atoms_when_clean_eV": -1.39, "moment_of_the_cell_μB": {"clean": 106.89, "with_it": 104.91}, "largest_move_of_a_slab_atom_Å": 0.15, "wavenumbers_cm-1": "881i 84 101 111 146 173 189 193 229 250 264 278 303 317 341 372 424 450 474 512 547 598 608 756 802 867 950 968 994 1002 1070 1071 1128 1137 1139 1144 1195 1212 1233 1355 1371 1372 1396 1399 1406 1409 1416 1421 1428 1433 1438 1441 1861 2858 2869 2876 2882 2918 2947 2954 2978 2991 2997 3006 3010 3034", "structure_Å": "C1 0.00 0.00 2.91; H2 0.73 -0.64 2.39; H3 0.39 0.27 3.91; H4 -0.94 -0.56 3.02; N5 -0.29 1.20 2.11; C6 -1.22 2.06 2.87; H7 -1.47 2.96 2.30; H8 -2.14 1.49 3.05; H9 -0.76 2.35 3.84; C10 0.88 1.91 1.57; H11 0.45 3.45 1.54; C12 2.19 1.65 2.07; H13 2.33 0.88 2.85; N14 3.18 2.73 2.17; C15 2.73 3.86 3.03; H16 3.53 4.61 3.04; H17 2.53 3.50 4.06; H18 1.83 4.32 2.61; C19 4.42 2.20 2.78; H20 5.21 2.96 2.71; H21 4.24 1.93 3.84; H22 4.74 1.29 2.23; Co(s) -0.59 0.91 0.07; Co(s) 1.98 0.94 0.15; Co(s) 0.68 3.11 0.08; Co(s) 3.26 3.11 0.10"}}, "notes": ["In RPBE the reactant lies above the free molecule at this structure, so that method's rates here mean little.", "No barrier was sought between the gas and its adsorbed state."], "run_times": ["a search for a fragment's poses with the learned potential PET-MAD (86 atoms): 504 s on 16 vCPUs (AMD EPYC).", "a search for a step's saddles with the learned potential PET-MAD (86 atoms): 619 s on 16 vCPUs (AMD EPYC).", "rev-vdW-DF2 search for a saddle and its ends in our DFT code, with the learned potential PET-MAD choosing the steps (86 atoms): 1,090 s on 16 vCPUs (Intel Xeon).", "rev-vdW-DF2 relaxation of a slab in our DFT code (64 atoms): 82 s on 16 vCPUs (Intel Xeon).", "rev-vdW-DF2 single point on a slab in our DFT code, with a search for lower electronic states, 3 runs (64 to 86 atoms): 138 to 455 s each on 16 vCPUs (Intel Xeon).", "r²SCAN+rVV10 single point on a slab in our DFT code, with a search for lower electronic states, 2 runs (64 to 86 atoms): 241 to 263 s each on 16 vCPUs (AMD EPYC).", "optB88-vdW single point on a slab in our DFT code, with a search for lower electronic states, 2 runs (64 to 86 atoms): 143 to 277 s each on 16 vCPUs (AMD EPYC, Intel Xeon).", "RPBE single point on a slab in our DFT code, with a search for lower electronic states, 2 runs (64 to 86 atoms): 124 to 281 s each on 16 vCPUs (AMD EPYC).", "searches for saddles and their ends with a learned potential, and not DFT (86 atoms): 11 s on one shared H100.", "rev-vdW-DF2 force constants of an adsorbate by finite differences in our DFT code, 4 runs (86 atoms): 688 to 1,711 s each on 16 vCPUs (AMD EPYC, Intel Xeon)."]}